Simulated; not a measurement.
{"formula": "Cs2NaBiCl6", "space_group": "Fm-3m", "property": "relaxed structure and ground state", "method": {"name": "vdW-DF3-opt2", "program": "VASP 6.6.1", "in_general": "The crystal is relaxed with density functional theory in VASP, a plane-wave PAW code, using vdW-DF3-opt2, a nonlocal van der Waals functional, with spin. DFT starts from a learned potential's guess (PET-MAD or PET-OMat) where that lies near the starting structure, and from the starting structure too where the guess goes far. A few collinear magnetic orders are tried wherever a moment survives, and the relaxation keeps the starting symmetry unless such an order lowers it. All this is at 0 K, for perfectly ordered crystals, without zero-point energy, spin–orbit coupling or a Hubbard U. VASP gives the energies, forces and stresses, and our own optimiser moves the atoms and the cell, with the stress corrected for the finite cutoff.", "caveats": ["Spin–orbit coupling, which is left out, may narrow this gap. In our tests on 266 insulators with bismuth, pooled over methods from PBE and r²SCAN to hybrids and G₀W₀, it took 0.45 eV off the gap in the median, and up to 1.7."]}, "values": {"volume_Å3_per_atom": 31.31, "density_g_per_cm3": 3.77, "formation_energy_eV_per_atom": -1.811, "band_gap_eV": 3.69, "least_direct_gap_eV": 3.86, "magnetic_order": "none"}, "structure": {"cell": {"a": 10.779}, "sites": [["Cs", "8c", 0.25, 0.25, 0.25], ["Na", "4a", 0, 0, 0], ["Bi", "4b", 0.5, 0.5, 0.5], ["Cl", "24e", 0.2497, 0, 0]], "relaxed_in": "vdW-DF3-opt2", "starting_structure": "a measured one from the Crystallography Open Database", "before_relaxation": {"space_group": "Fm-3m", "cell": {"a": 10.843}, "sites": [["Cs", "8c", 0.25, 0.25, 0.25], ["Na", "4a", 0, 0, 0], ["Bi", "4b", 0.5, 0.5, 0.5], ["Cl", "24e", 0.2523, 0, 0]]}}, "measured": ["Measured at 298 K: a = 10.843 Å (Majher et al., Chemistry of Materials, 2019; COD 4002957). The relaxed volume is 1.8% smaller. In the measured cell, the relaxed fractional coordinates put every atom within 0.03 Å of its measured place."], "notes_on_the_results": {"notes": ["Relaxed Cs₂NaBiCl₆: space group Fm-3m, 10 atoms in the primitive cell, 31.31 Å³ per atom, 3.77 g/cm³", "Neighbours: Cs has 12 Cl at 3.81 Å [CsCl₁₂ cuboctahedron]. Na has 6 Cl at 2.69 Å [NaCl₆ octahedron]. Bi has 6 Cl at 2.70 Å [BiCl₆ octahedron]. Cl has 1 Na at 2.69 Å, 1 Bi at 2.70 Å and 4 Cs at 3.81 Å.", "Formation energy: −1.811 eV per atom, from bcc Cs (space group Im-3m), bcc Na (space group Im-3m), rhombohedral Bi (space group R-3m) and Cl₂ molecules.", "Magnetism: no moments survive from a start with parallel spins.", "Band gap (vdW-DF3-opt2): 3.69 eV, indirect, from W to L. The least direct gap is 3.86 eV, at L. Spin–orbit coupling, which is left out, may narrow this gap. In our tests on 266 insulators with bismuth, pooled over methods from PBE and r²SCAN to hybrids and G₀W₀, it took 0.45 eV off the gap in the median, and up to 1.7."]}, "run_times": {"this_calculation": ["VASP, vdW-DF3-opt2 single point, 2 runs (10 atoms): 52 s (4×4×4 k-mesh) and 55 s (16 k-points, spin-polarised, light settings) on 16 vCPUs (AMD EPYC).", "The learned potential PET-OMat, finite-difference Hessian to precondition DFT's relaxation (10 atoms): 11 s on 4 vCPUs (AMD EPYC).", "VASP, vdW-DF3-opt2 relaxation (10 atoms, 16 k-points, 3 steps): 95 s on 16 vCPUs (Intel Xeon).", "VASP, vdW-DF3-opt2 single point with band energies (10 atoms, 3×3×3 k-mesh, bands at 33 k-points): 91 s on 16 vCPUs (Intel Xeon).", "Together these used 79 vCPU-minutes."]}}